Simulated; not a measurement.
{"formula": "K3Zn2F7", "space_group": "I4/mmm", "property": "band gap under pressure", "method": {"name": "r²SCAN, from cells of slightly less and more volume with the shape and atoms relaxed, at 0 K", "program": "dft", "known_error": "In our tests of r²SCAN on nine mostly stiff crystals without moments, the gap's dE/d ln V was on average 1.0 eV from the measured one and its dE/dP 7 meV per GPa, though a soft crystal's error per GPa can be many times that."}, "notes": ["The remaining notes are on the crystal's structure and ground state.", "The gap of a halide in r²SCAN is typically 25 to 35% too narrow, by our tests."], "structure": {"cell": {"a": 4.05, "c": 21.085}, "sites": [["K", "2a", 0, 0, 0], ["K", "4e", 0, 0, 0.1844], ["Zn", "4e", 0, 0, 0.4035], ["F", "2b", 0, 0, 0.5], ["F", "4e", 0, 0, 0.3083], ["F", "8g", 0, 0.5, 0.0949]], "relaxed_in": "r²SCAN", "starting_structure": "a measured one from the Crystallography Open Database"}, "values": {"gap_slope_with_pressure_meV_per_GPa": 27.4, "gap_slope_with_log_volume_eV": -1.73, "least_direct_gap_slope_with_log_volume_eV": -3.83, "hydrostatic_bulk_modulus_GPa": 63.0}, "ground_state": {"method": "r²SCAN", "program": "dft", "energy_above_hull_meV_per_atom": 0, "band_gap_eV": 4.93, "magnetic_order": "none"}, "notes_on_the_results": {"notes": ["With 2% less and more volume (steps of 0.02 in ln V), and the shape and atoms relaxed, the pressure changes by +1.33 and −1.19 GPa, which is a bulk modulus of 63.0 GPa. Each 1% of volume changes a by 0.33% and c by 0.34%.", "The r²SCAN gap changes by +36 meV when squeezed and by −33 meV when stretched, so dE/d ln V is −1.73 eV and dE/dP is 27.4 meV per GPa.", "The least direct gap changes by +77 meV when squeezed and by −76 meV when stretched, so its dE/d ln V is −3.83 eV and its dE/dP is 60.8 meV per GPa."]}, "run_times": {"this_property": ["r²SCAN relaxation in a fixed cell, 5 runs (12 atoms, 243 k-points): from 7 s to 12 s (both of those: 4 steps) on 16 vCPUs (AMD EPYC), summing to 45 s.", "r²SCAN single point with band energies, 3 runs (12 atoms, 64 k-points, bands at 28 k-points): 7 to 8 s each on 4 vCPUs (AMD EPYC), summing to 23 s.", "Together these used 14 vCPU-minutes."]}}